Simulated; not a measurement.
{"formula": "MgCN2", "space_group": "P6_3/mmc", "property": "point defect", "of": {"defect": "Mg vacancy"}, "method": {"name": "r²SCAN supercell at one k-point, searched from several starting structures in PBEsol, corrected for its size, and set against HSE06's band edges", "program": "VASP 6.6.1, with our DFT code for the band edges and the permittivity, and pydefect 0.10.1 for the correction", "known_error": "This sort of defect wasn't checked systematically, but donors' levels deeper than 0.1 eV were 0.4 eV from measured ones on average, and anion vacancies' 0.6 eV, and localised holes were up to 0.8 eV too deep; formation energies were 0.5 eV off for Schottky and Frenkel pairs, nearly all in halides, and a like calculation of neutral oxygen vacancies was 0.8 eV off."}, "notes": ["Charges from +2 to −2 were calculated, in a supercell of 72 atoms whose images lie 9.8 Å apart. There, at one mean-value k-point, away from Γ, VASP relaxed 28 defect structures with PBEsol, and then, with r²SCAN, the best at each charge that the defect held. A relaxation stops, often at its first step in the second functional, once it is predicted to gain under 4 meV more in the first or 8 meV in the second, and that gain is counted. One that runs out of steps may have up to 50 meV left. The size correction (after Kumagai and Oba) uses a static permittivity of 6.0 to 12.1 by axis.", "At a charge of 0 or above, the vacancy's holes can bond the anions around it in many ways. So further starting structures brought those anions together, or moved one towards the empty site. The most promising new structures, if any, were also relaxed in r²SCAN, and count where it finds them clearly lower. A still lower one isn't ruled out.", "The remaining notes are on the crystal's structure and ground state.", "The gap in r²SCAN is typically 20 to 30% too narrow, by our tests."], "caution": "Some of these results are doubtful; see the notes after them.", "structure": {"cell": {"a": 3.263, "c": 9.421}, "sites": [["Mg", "2a", 0, 0, 0], ["C", "2c", "1/3", "2/3", 0.25], ["N", "4f", "1/3", "2/3", 0.1202]], "relaxed_in": "r²SCAN", "starting_structure": "a calculated one from the Alexandria database"}, "values": {"host_band_gap_eV": 4.97, "stable_charges": [0, -1, -2], "further_charges_may_be_stable": true, "transition_levels": [{"charges": "0/-1", "above_valence_band_eV": null, "below_conduction_band_eV": null}, {"charges": "-1/-2", "above_valence_band_eV": 1.7, "below_conduction_band_eV": 3.27, "kind": "hole localised at the defect"}], "formation_energy_with_fermi_level_at_valence_band_top_eV": {"0": null, "-1": 6.7, "-2": 8.4}, "formation_energy_with_fermi_level_in_mid_gap_eV": 3.43, "growth_for_these_energies": {"favours_the_defect": "most", "chemical_potentials_from_elements_at_0_K_eV": {"Mg": -0.95}, "in_equilibrium_with": ["elemental C", "N₂ gas at 1000 K and 1 bar"]}, "opposite_growth": {"chemical_potentials_from_elements_at_0_K_eV": {"Mg": -0.8}, "in_equilibrium_with": ["elemental C", "solid Mg₃N₂ from the Materials Project"], "adds_to_formation_energy_eV": 0.15}, "unpaired_electrons": {"-1": 1, "-2": 0}, "capture_of_a_carrier": {"charge_before": -1, "captures": "electron", "zero_phonon_line_eV": 3.27, "relaxation_energy_eV": 0.74, "mean_phonon_energy_meV": 75, "huang_rhys_factor": 9.9, "classical_barrier_to_nonradiative_capture_eV": 2.16, "emission_peak_if_radiative_eV": 2.53, "emission_width_at_300_K_eV": 0.59}}, "ground_state": {"method": "r²SCAN", "program": "our DFT code", "energy_above_hull_meV_per_atom": 0, "magnetic_order": "none"}, "notes_on_the_results": {"notes": ["Aligned by the mean electrostatic potential, HSE06's valence-band top lies 0.53 eV below r²SCAN's, and its conduction-band bottom 0.26 eV above r²SCAN's, whose gap is 4.18 eV with the supercell's settings. Unless it is said below, a deep level stays put while those edges move, so its depth changes by that edge's shift.", "The level (0/−1) isn't given: a further hole may well be held like the one before it, but this method can't show how deeply. At the level (−1/−2) the hole is localised on and around one N (one with 1 C and 2 Mg neighbours). Its energy is taken from the orbital that it empties, in the distorted cell with that orbital filled, since r²SCAN would spread it out, and moves with the valence-band top from r²SCAN to HSE06. It isn't known whether the defect can turn positive.", "At a charge of −2, its 6 nearest N (at first 2.20 Å away) move about 0.25 Å outwards. At a charge of −1 the defect has the localised hole. 35% of its orbital is on one N, with 31% on another N nearby. The first N's bond to C, of 1.21 Å, hardly changes, and its 2 bonds to Mg, of 2.12 Å, lengthen by 0.06 Å.", "At a charge of 0 it or the atoms near it can rearrange, but the best such structure that was found misses being stable by 0.78 eV where it comes nearest: its 6 nearest N (at first 2.20 Å away) move by up to 0.4 Å outwards and 0.3 Å inwards, and two N have formed a bond of 1.48 Å.", "At a charge of −1 the defect can capture an electron from the conduction-band bottom, which frees 3.27 eV. The atoms then move, by 1.2 amu^½ Å in mass-weighted distance, and give 0.74 eV to phonons, so the emission peaks at 2.53 eV. Of that relaxation, 0.40 eV is the correction for the cell's size, mostly for the ions' polarisation beyond it. The motion and its forces are only those within the cell. By the forces that set off that motion, the phonons' mean energy is 75 meV, and so the Huang–Rhys factor is 9.9. That makes the band 0.56 eV wide at half its height in the cold, and 0.59 eV at 300 K. The two states' parabolas cross 2.2 eV up, which is the classical barrier to capture without light. Any error in HSE06's gap passes into these energies. Stiff modes rule the phonons' mean energy, so the Huang–Rhys factor is a lower bound. The electron is taken from its band's edge, though by this method it first traps itself in this crystal, by 0.70 eV, which would lower the zero-phonon line by as much. In our tests in GaN, this method's emission peaks were 0.15 to 0.9 eV too low.", "These further numbers aren't settled. By r²SCAN's own states, at +2, +1, 0, −1 and −2, without the trapped one, (0/−1) lies 0.46 eV above the valence-band top. A carrier in a wide orbital is counted from its band edge there, and moves with it from r²SCAN to HSE06. The energy of so spread a hole depends on the cell. At its one k-point, the perfect crystal's highest filled level lies 0.19 eV below the valence-band top.", "By this method a hole also traps itself in the perfect crystal, by perhaps 0.22 eV, so no more than the rest of its depth binds it to the defect.", "These numbers aren't settled, and are only for information. With the Fermi level at the valence-band top, the formation energy came out at 6.45 eV or less at a charge of 0. A bound isn't a run's energy, but that of the next charge with a weakly bound carrier added.", "With the Fermi level at the valence-band top, the formation energy is 7.57 eV at a charge of +2. By these runs that charge is never stable, and in a larger cell the defect may not keep it.", "N₂ is taken as no richer than at 1000 K and 1 bar, and all else is at 0 K. With the Fermi level less than 0.77 eV below the conduction-band bottom its energy is below zero, so it would form until it had pushed the Fermi level back.", "HSE06 often makes so wide a gap too narrow, by a few tenths of an eV or, in the widest, by over 2 eV, so levels may lie further from one edge or both than is given, and one just inside the true gap may be missed. The edges' error also passes into the formation energies of charged states, and of those with a shallow or localised carrier.", "Another form of this crystal is 1 meV per atom lower, so this one may be unstable to a distortion that this supercell can't hold."]}, "run_times": {"this_property": ["Our DFT code, r²SCAN single point (8 atoms, 147 k-points): 5 s on 4 vCPUs (AMD EPYC).", "Our DFT code, HSE06 single point (8 atoms, 72 k-points): 5 s on 16 vCPUs (Intel Xeon).", "Our DFT code, r²SCAN single point with band energies (8 atoms, 243 k-points, bands at 4 k-points): 3 s on 4 vCPUs (AMD EPYC).", "Our DFT code, r²SCAN DFPT Γ-point phonons, permittivity and Born charges with their ground state (8 atoms, 147 k-points, further k-points of its own for the field's response): 25 s on 4 vCPUs (AMD EPYC).", "pydefect, finite-size charge corrections, 30 runs: 2 to 5 s each on 4 vCPUs (AMD EPYC), summing to 84 s.", "Its runs, timed or not, include those on the perfect crystal, and any on an element, but not those behind its hull of competing phases."]}}